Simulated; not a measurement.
{"formula": "CsF", "space_group": "Fm-3m", "property": "effective masses", "method": {"name": "r²SCAN without spin–orbit coupling or phonons, as the bare bands' conductivity masses, averaged over each edge's carriers at 300 K", "program": "The DFT code and BoltzTraP2 26.3.1", "known_error": "In our tests against HSE06 with spin–orbit coupling, r²SCAN's mean masses were 8% off for the electrons of 12 semiconductors and 13% off for the holes of nine, which were mostly too light."}, "notes": ["The distance to the next band is the least at one k-point, among the states within 0.1 eV of the edge.", "The remaining notes are on the crystal's structure and ground state.", "The gap of a halide in r²SCAN is typically 25 to 35% too narrow, by our tests."], "values": {"electron_mass_mₑ": 0.45, "electron_density_of_states_mass_mₑ": 0.48, "effective_density_of_conduction_states_at_300_K_per_cm3": 8.3e+18, "conduction_bottom_at": "Γ", "distance_to_the_next_conduction_band_eV": 2.22, "hole_mass_mₑ": 2.1, "hole_density_of_states_mass_mₑ": 7.9, "effective_density_of_valence_states_at_300_K_per_cm3": 5.5e+20, "valence_top_at": "X", "distance_to_the_next_valence_band_eV": 0.01}, "structure": {"cell": {"a": 6.012}, "sites": [["Cs", "4a", 0, 0, 0], ["F", "4b", 0.5, 0.5, 0.5]], "relaxed_in": "r²SCAN", "starting_structure": "a measured one from the Crystallography Open Database"}, "ground_state": {"method": "r²SCAN", "program": "dft", "energy_above_hull_meV_per_atom": 0, "magnetic_order": "none"}, "run_times": {"this_property": ["r²SCAN single point with band energies, 6 runs (2 atoms, 6×6×6 k-mesh): from 3 s (bands at 8 k-points) to 9 s (bands at 320 k-points) on 4 vCPUs (AMD EPYC), summing to 37 s.", "BoltzTraP2, band interpolation and Boltzmann transport (2 atoms, 4 bands, 475 irreducible k-points): 34 s on 4 vCPUs (Intel Xeon).", "Together these used 4.7 vCPU-minutes."]}}